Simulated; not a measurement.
{"formula": "Li4SnIrO6", "space_group": "C2", "property": "Mössbauer parameters", "of": {"nucleus": "193Ir"}, "method": {"name": "r²SCAN", "program": "dft", "known_error": "These runs use the DFT code's usual PAW data, as the ground state did."}, "notes": ["The hyperfine field rests on the calculated magnetic order, leaves out its orbital and dipolar parts, which can be as large, and isn't given as a value. It has hardly been tested at this nucleus, and may be several times off.", "Spin–orbit coupling is left out, which can move the gradients at and beside Sn and Ir. In our tests it moved some heavy elements' by next to nothing, and Bi's in Bi₂Se₃ by over half.", "The gradients are those of the magnetic state, whose order, uneven filling of the orbitals or slight distortion can give a site a gradient or an asymmetry that the structure's symmetry forbids.", "The gradient at Ir depends on how its open d shell is filled, which spin–orbit coupling, left out here, can change. In our tests on four salts of Fe with nearly degenerate d orbitals, the splittings were mostly 1.6 to 3 times too large.", "The remaining notes are on the crystal's structure and ground state.", "The magnetic orders were compared without spin–orbit coupling, which is strong on Ir, and can change which is lowest.", "r²SCAN can choose the wrong magnetic order, or give one to a crystal that really has none."], "caution": "The crystal's structure or ground state is in some doubt; see the notes after the results.", "values": {"sites": {"Ir": {"isomer_shift_mm_per_s": -0.99, "quadrupole_splitting_mm_per_s": -4.83, "Vzz_1e21_V_per_m2": -31.3, "asymmetry": 0.07, "Vzz_axis": "towards a neighbouring O", "contact_hyperfine_field_T": null}}}, "structure": {"cell": {"a": 5.264, "b": 9.075, "c": 5.132, "beta": 109.54}, "sites": [["Li", "2a", 0, 0, 0], ["Li", "2a", 0, 0.3168, 0], ["Li", "2a", 0, 0.622, 0], ["Li", "2b", 0, 0.1452, 0.5], ["Sn", "2b", 0, 0.8159, 0.5], ["Ir", "2b", 0, 0.4799, 0.5], ["O", "4c", 0.2282, 0.6452, 0.7335], ["O", "4c", 0.2484, 0.4751, 0.2622], ["O", "4c", 0.2425, 0.328, 0.7313]], "relaxed_in": "r²SCAN", "starting_structure": "a calculated one from the Open Quantum Materials Database"}, "ground_state": {"method": "r²SCAN", "program": "dft", "energy_above_hull_meV_per_atom": 22, "magnetic_order": "antiferromagnetic"}, "notes_on_the_results": {"notes": ["The parameters are for atoms at rest. Velocities are for the γ ray of 73 keV. The splitting has the sign of eQVzz, for the ground level's tabulated quadrupole moment Q of +751 mb (Stone, IAEA, INDC(NDS)-0833, 2021).", "At Ir the calculation gives a contact hyperfine field of size 33.8 T.", "By Löwdin's projections in the DFT code, Ir's d orbitals hold 7.08 electrons, and dxy + dx²−y² − (dxz + dyz)/2 − dz² is −0.55, with z along the axis of Vzz. These counts move charge from anions to cations, so they compare only between sites with like neighbours, and to about 0.03 electron. A positive imbalance makes Vzz more positive, but uneven p orbitals, which aren't counted, often outweigh it.", "The isomer shift is against Ir metal, from the density at the nucleus by a straight line that is fitted to the measured shifts of 7 sites. So few sites make the known error itself unsure, and five of them are complex ions, which we calculated in salts of our own choice.", "The remaining notes are on the crystal's structure and ground state.", "Without a U, the gap in r²SCAN of a compound with moments on an open d shell can be several times too narrow.", "We don't give the band gap with spin–orbit coupling, which is in doubt."]}, "run_times": {"this_property": ["r²SCAN single point with electric field gradients (24 atoms, 160 k-points, spin-polarised): 7.6 min on 4 vCPUs (Intel Xeon).", "r²SCAN single point (24 atoms, 160 k-points, spin-polarised): 40 s on 16 vCPUs (Intel Xeon).", "Together these used 41 vCPU-minutes."]}}